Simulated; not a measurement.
{"fragment": "CH3CCC(CH3)O", "formula": "C5H6O", "face": "CoSi₂(110)", "about": "Part of a network of reactions for the thermal atomic layer deposition of CoSi2 on itself. The slab was cut from the crystal at rev-vdW-DF2's lattice (a = 5.349 Å), and is 7.6 Å thick, with its lowest 60% of atoms held and Co and Si outermost. In rev-vdW-DF2 its surface energy is 16% above that of the lowest face that was tried, (111), at chemical potentials midway between those of the film's equilibria with its two neighbouring solids. In rev-vdW-DF2's tests of this slab with Cl, CO and an adatom, a finer k-mesh than the energies' moved an energy of adsorption by up to 0.03 eV (1.8%), a wider cell (where the site was the same) by 0.02 eV (1.3%), and more held layers by 0.03 eV (1.8%), where the percentages are of those energies' mean size.", "method": "Plane-wave PAW DFT. rev-vdW-DF2 made the structures and vibrations, from starts that learned potentials proposed, and r²SCAN+rVV10, optB88-vdW and RPBE are single points on those structures. optB88-vdW is close kin to rev-vdW-DF2, so their agreement shows little, and RPBE has no dispersion, so it binds large fragments too weakly. A star marks what is adsorbed. Each fragment is alone in its cell on a clean face, where a film that grows is crowded and rough. Energies are electronic, with no zero-point energy unless they say so. The slab is Co30Si60, with its lowest 54 atoms held, in a cell of 1.21 nm² by 25 Å, with a dipole correction. Its k-mesh is 2×2 shifted for structures and 3×3 shifted for energies, which are extrapolated from a Gaussian smearing of 0.2 eV. Each energy had a search for lower electronic states. rev-vdW-DF2's also tested for a magnet, and the other methods have spin only where it found one. Free molecules and solids were relaxed in rev-vdW-DF2 too, in cells and meshes of their own, and each method has one cutoff for them and the slab. Atoms count as bonded within 1.22 times the sum of their covalent radii plus 0.1 Å, and hollows of different stacking aren't told apart. Wavenumbers are with the slab held still, so by the reduced mass the stretch of a bond to one of its atoms is too low, by up to about half where that atom is much the lighter.", "search": "The learned potential PET-MAD relaxed 112 starts, which were made by docking it at random sites. It then tried 96 changes to the lowest. Another learned potential relaxed 144 more starts. DFT relaxed 5 of the proposed structures.", "known_errors": ["Against 9 binding energies of H, O and small molecules on Ru, Rh and Ir, derived from measurements, the mean absolute error was 0.33 eV (29% of the mean size) in rev-vdW-DF2, 0.49 (43%) in r²SCAN+rVV10, 0.33 (29%) in optB88-vdW and 0.29 (25%) in RPBE. In rev-vdW-DF2, all of them were too strong. RPBE's error is mostly that of NH₃ and two alkanes, which it binds too weakly or not at all. In rev-vdW-DF2, 7 differences between them of over 0.2 eV (0.61 on average) were 25% off, and 100% had the right sign. So rev-vdW-DF2 missed our pass mark (0.2 eV and 25%, with differences under 50% off and 85% right in sign). Trends between faces are barely tested. No measured case had a halogen, a precursor or a large ligand, or was on Mo or a compound.", "A random 75 early fragments were searched again, about three times as hard and from another seed. In rev-vdW-DF2 that found a state over 0.1 eV lower (3% of a mean formation energy) in 6 of them, by at most 0.8 eV. The larger ones among them had had about 50 to 65 starts on PET-MAD, where later ones have 112."], "adsorption_energy_eV": {"reaction": "CH3CCC(CH3)O(g) → CH3CCC(CH3)O*", "rev-vdW-DF2": -3.11, "r²SCAN+rVV10": -3.43, "optB88-vdW": -3.11, "RPBE": -1.78, "range": "1.65 eV, 58% of their mean size (0.32 eV without RPBE)", "signs": "agree"}, "formation_energy_eV": {"reaction": "5 CH4(g) + H2O(g) → CH3CCC(CH3)O* + 8 H2(g)", "rev-vdW-DF2": 4.35, "r²SCAN+rVV10": 4.87, "optB88-vdW": 4.23, "RPBE": 6.1, "range": "1.87 eV, 38% of their mean size (0.64 eV without RPBE)", "signs": "agree"}, "desorption": {"about": "Whole, by detailed balance with an ideal gas, assuming that every collision sticks with no barrier, on 15 sites a nm². It may react sooner. The adsorbate's atoms vibrate harmonically on a rigid slab, with imaginary modes and those under 50 cm⁻¹ raised to that, which understates the entropy of what is loosely bound.", "°C": [200, 300, 400], "rev-vdW-DF2_zero_point_change_on_adsorbing_eV": 0.06, "free_energy_of_adsorption_at_10_Pa_eV": {"rev-vdW-DF2": [-1.52, -1.2, -0.88], "r²SCAN+rVV10": [-1.84, -1.52, -1.2], "optB88-vdW": [-1.52, -1.2, -0.88], "RPBE": [-0.2, 0.13, 0.45]}, "log10_rate_constant_per_s": {"rev-vdW-DF2": [-12.3, -6.6, -2.7], "r²SCAN+rVV10": [-15.7, -9.4, -5.1], "optB88-vdW": [-12.3, -6.6, -2.7], "RPBE": [1.9, 5.0, 7.2], "range": [17.6, 14.4, 12.3], "range_without_RPBE": [3.4, 2.8, 2.4]}}, "in_rev-vdW-DF2": {"bonded": "C to 1 Co and 1 Si; C to 1 Co; O to 1 Si", "bonds_to_the_slab_Å": {"C5–Si(s)": [1.88], "C5–Co(s)": [2.14], "C6–Co(s)": [1.95], "O12–Si(s)": [1.75]}, "own_bonds_Å": {"C1–C5": 1.51, "C5–C6": 1.38, "C6–C7": 1.35, "C7–C8": 1.49, "C7–O12": 1.37}, "bader_charge_e": -1.62, "bader_charges_e": {"C1": 0.03, "C5": -0.72, "C6": -0.32, "C7": 0.52, "C8": 0.04, "O12": -1.31}, "work_function_eV": {"clean": 5.09, "with_it": 4.51}, "d_band_centre_of_the_bonded_atoms_when_clean_eV": -1.17, "largest_move_of_a_slab_atom_Å": 0.4, "wavenumbers_cm-1": "73 102 127 152 164 172 201 263 283 341 408 459 520 595 683 769 941 980 1002 1009 1065 1185 1269 1341 1354 1410 1418 1420 1427 1676 2914 2934 2974 2983 3002 3040", "poses_and_their_eV_above_it_on_the_structures_mesh": [["C to 1 Co and 1 Si (×2); O to 1 Si", -0.01], ["C to 1 Co and 1 Si; C to 1 Co; O to 1 Si", 0.0], ["C to 1 Co and 1 Si; C to 1 Co; O to 2 Si", 0.02], ["C to 1 Co and 1 Si (×2); O to 1 Co", 0.13], ["C to 1 Si (×2); O to 1 Co", 0.16]], "structure_Å": "C1 0.00 0.00 2.84; H2 0.34 0.91 3.36; H3 -0.64 -0.57 3.54; H4 0.87 -0.62 2.61; C5 -0.82 0.33 1.62; C6 -1.63 1.44 1.53; C7 -2.63 2.14 2.11; C8 -3.46 1.76 3.29; H9 -3.19 0.76 3.65; H10 -3.31 2.49 4.10; H11 -4.53 1.77 3.03; O12 -2.95 3.33 1.50; Co(s) -0.32 1.78 0.12; Si(s) -0.69 -0.69 0.04; Si(s) -2.07 3.37 -0.01"}, "run_times": ["a search for a fragment's poses with the learned potential PET-MAD (102 atoms): 1,062 s on 16 vCPUs (AMD EPYC).", "relaxations with a learned potential, and not DFT (102 atoms): 40 s on one shared H100.", "rev-vdW-DF2 relaxation of a slab, 6 runs (90 to 102 atoms): 25 to 223 s each on 16 vCPUs (AMD EPYC, Intel Xeon).", "rev-vdW-DF2 single point on a slab, with a search for lower electronic states, 4 runs (90 to 102 atoms): 59 to 886 s each on 16 vCPUs (AMD EPYC, Intel Xeon).", "r²SCAN+rVV10 single point on a slab, with a search for lower electronic states, 2 runs (90 to 102 atoms): 132 to 187 s each on 16 vCPUs (AMD EPYC).", "optB88-vdW single point on a slab, with a search for lower electronic states, 2 runs (90 to 102 atoms): 59 to 154 s each on 16 vCPUs (AMD EPYC, Intel Xeon).", "RPBE single point on a slab, with a search for lower electronic states, 2 runs (90 to 102 atoms): 38 to 43 s each on 16 vCPUs (AMD EPYC).", "rev-vdW-DF2 force constants of an adsorbate by finite differences in the DFT code, 2 runs (102 atoms): 430 to 1,737 s each on 16 vCPUs (AMD EPYC, Intel Xeon)."]}